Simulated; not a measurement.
{"formula": "CaScIn2", "space_group": "Fm-3m", "property": "orbital make-up of the electronic states", "method": {"name": "r²SCAN, with Löwdin's projections of the states", "program": "our DFT code", "known_error": "In our tests on 61 crystals, our DFT code and VASP agreed within 0.05 eV on a centre and 1 point on a share nine times in ten, but another choice of orbitals often changes a share by 10 to 60% of itself, and typically moves a centre by 0.1 eV, or by 0.3 for an early metal's d and 0.7 for a metal's p."}, "notes": ["Our DFT code projects the states on free atoms' orbitals, made orthogonal by Löwdin's method, and our own script averages over energy, so counts and shares are approximate.", "A shell's centre is the mean energy of the middle 80% of its filled states, over all its element's atoms, and its marks are the means around their 10% and 90% points. Its count includes its share of the bonds, so a formally empty shell has one too.", "Energies are from the Fermi level, and states are counted down to −17 eV. A shell may have gaps between its marks, so its centre is a mean and needn't be a level. Weight in a distant band can pull a mark far out, and the centre too.", "Densities of states are of both spins, and are converged to about 5%, except beside narrow peaks and in dips. Those at the Fermi level are averaged over about 0.1 eV, so beside a steep edge they take in its tail.", "The rest of the states lies in shells that aren't named, such as most elements' outer s, or in no orbital, as between the atoms. Most metals' empty p shells aren't projected on, so their neighbours' counts and shares take in part of that weight.", "The empty d shell of Ca is projected on for the shares, and not for the counts.", "The d shells of Ca and Sc are wide enough to take in part of the neighbours' states, so their weight in the filled states and at the Fermi level can be too high.", "These states are calculated without spin–orbit coupling, which would split In 5p."], "values": {"filled_shells": {"Sc 3d": {"electrons_per_atom": 1.8, "centre_eV": -1.58, "lower_mark_eV": -4.9, "upper_mark_eV": -0.2}, "In 5s": {"electrons_per_atom": 1.4, "centre_eV": -5.7, "lower_mark_eV": -7.3, "upper_mark_eV": -2.7}, "In 5p": {"electrons_per_atom": 2.6, "centre_eV": -2.15, "lower_mark_eV": -5.3, "upper_mark_eV": -0.6}}, "states_at_the_fermi_level_per_eV_per_atom": 0.5, "mean_states_per_eV_per_atom_in_ranges_from_the_fermi_level": {"−1.5 to 0 eV": 0.5, "−0.3 to 0 eV": 0.47, "0 to 0.3 eV": 0.61, "0 to 1.5 eV": 1.16}, "shares_at_the_fermi_level_percent": {"Sc 3d": 47, "In 5p": 29, "Ca 3d": 18, "In 5s": 3, "the rest": 4}, "states_at_the_fermi_level_per_eV_per_atom_of_its_element": {"Ca 3d": 0.35, "Sc 3d": 0.95, "In 5s": 0.028, "In 5p": 0.29}}, "structure": {"cell": {"a": 7.368}, "sites": [["Ca", "4a", 0, 0, 0], ["Sc", "4b", 0.5, 0.5, 0.5], ["In", "8c", 0.25, 0.25, 0.25]], "relaxed_in": "r²SCAN", "starting_structure": "a calculated one from the Alexandria database"}, "ground_state": {"method": "r²SCAN", "program": "our DFT code", "energy_above_hull_meV_per_atom": 80, "magnetic_order": "none"}, "notes_on_the_results": {"notes": ["Within 1.5 eV of the Fermi level the density of states, per eV and atom and averaged over about 0.1 eV, is highest (2.51) at +0.90 eV. It stays above half of that from +0.68 to +1.18 eV. Within 1.5 eV of the Fermi level it is lowest (0.38) at −0.70 eV."]}, "run_times": {"this_property": ["Our DFT code, r²SCAN single point with density of states, 2 runs (4 atoms, 8×8×8 k-mesh, 16×16×16 k-mesh for the density of states): 14 to 16 s each on 4 vCPUs (Intel Xeon).", "Of these, the runs added for the analysis of the shells (methods run: r²SCAN) used 56 vCPU-seconds.", "Of these, the runs added for the analysis of the Fermi level (methods run: r²SCAN) used 64 vCPU-seconds.", "A calculation may also rest on runs that weren't added for it."]}}